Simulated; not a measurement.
{"formula": "GeS2", "space_group": "I-42d", "property": "point defect", "of": {"defect": "S on Ge's site"}, "method": {"name": "r²SCAN supercell at one k-point, searched from several starting structures in PBEsol, corrected for its size, and set against HSE06's band edges", "program": "VASP 6.6.1, with our DFT code for the band edges and the permittivity, and pydefect 0.10.1 for the correction", "known_error": "This sort of defect wasn't checked systematically, but donors' levels deeper than 0.1 eV were 0.4 eV from measured ones on average, and anion vacancies' 0.6 eV; formation energies were 0.5 eV off for Schottky and Frenkel pairs, nearly all in halides, and a like calculation of neutral oxygen vacancies was 0.8 eV off."}, "notes": ["Charges from +2 to −2 were calculated, in a supercell of 48 atoms whose images lie 11.4 Å apart. There, at one mean-value k-point, away from Γ, VASP relaxed 13 defect structures with PBEsol, and then, with r²SCAN, the best at each charge that the defect held. A relaxation stops, often at its first step in the second functional, once it is predicted to gain under 4 meV more in the first or 8 meV in the second, and that gain is counted. One that runs out of steps may have up to 50 meV left. The size correction (after Kumagai and Oba) uses a static permittivity of 7.5 to 9.0 by axis.", "The remaining notes are on the crystal's structure and ground state.", "The measured crystal that matches it was made under high pressure, and may be only metastable at normal pressure.", "A real form can lie above another if it is made at high pressure or temperature. DFT can also misrank two forms, as r²SCAN puts rutile above anatase, and hcp Co above bcc.", "The gap in r²SCAN is typically 20 to 30% too narrow, by our tests."], "caution": "Some of these results are doubtful; see the notes after them.", "values": {"host_band_gap_eV": 3.7, "stable_charges": [2, 1, 0, -1, -2], "transition_levels": [{"charges": "+2/+1", "above_valence_band_eV": 0.53, "below_conduction_band_eV": 3.17}, {"charges": "+1/0", "above_valence_band_eV": 1.08, "below_conduction_band_eV": 2.62}, {"charges": "0/-1", "above_valence_band_eV": 2.16, "below_conduction_band_eV": 1.54}, {"charges": "-1/-2", "above_valence_band_eV": 2.46, "below_conduction_band_eV": 1.25}], "formation_energy_with_fermi_level_at_valence_band_top_eV": {"+2": 0.81, "+1": 1.35, "0": 2.42, "-1": 4.59, "-2": 7.04}, "formation_energy_with_fermi_level_in_mid_gap_eV": 2.42, "growth_for_these_energies": {"favours_the_defect": "most", "chemical_potentials_from_elements_at_0_K_eV": {"S": 0.0, "Ge": -1.19}, "in_equilibrium_with": ["elemental S"]}, "opposite_growth": {"chemical_potentials_from_elements_at_0_K_eV": {"S": -0.59, "Ge": 0.0}, "in_equilibrium_with": ["elemental Ge"], "adds_to_formation_energy_eV": 1.78}, "unpaired_electrons": {"+2": 0, "+1": 1, "0": 0, "-1": 1, "-2": 0}, "capture_of_a_carrier": {"charge_before": -1, "captures": "hole", "zero_phonon_line_eV": 2.16, "relaxation_energy_eV": 0.85, "mean_phonon_energy_meV": 21, "huang_rhys_factor": 40.7, "classical_barrier_to_nonradiative_capture_eV": 0.51, "emission_peak_if_radiative_eV": 1.32, "emission_width_at_300_K_eV": 0.51}}, "structure": {"cell": {"a": 5.676, "c": 9.018}, "sites": [["Ge", "4a", 0, 0, 0], ["S", "8d", 0.2283, 0.25, 0.125]], "relaxed_in": "r²SCAN", "starting_structure": "a measured one from the Crystallography Open Database"}, "ground_state": {"method": "r²SCAN", "program": "our DFT code", "energy_above_hull_meV_per_atom": 7, "magnetic_order": "none"}, "notes_on_the_results": {"notes": ["Aligned by the mean electrostatic potential, HSE06's valence-band top lies 0.39 eV below r²SCAN's, and its conduction-band bottom 0.32 eV above r²SCAN's, whose gap is 2.99 eV with the supercell's settings. Unless it is said below, a deep level stays put while those edges move, so its depth changes by that edge's shift.", "At a charge of +2, it has 4 S at 2.04 Å, where Ge had 4 S at 2.23 Å. At a charge of +1, with one unpaired electron and 58% of the atoms' spin on one S, it has 3 S at 2.06 to 2.10 Å, where Ge had 4 S at 2.23 Å (of which 1 S is now 2.59 Å away). At a charge of 0, it has 4 S at 2.09 to 2.54 Å, where Ge had 4 S at 2.23 Å, and lies 0.4 Å off the site. At a charge of −1, with one unpaired electron and 83% of the atoms' spin on two S, it has 2 S at 2.09 to 2.23 Å, where Ge had 4 S at 2.23 Å (of which 2 S are now 2.56 to 2.75 Å away), and lies 0.6 Å off the site. At a charge of −2, it has 2 S at 2.03 to 2.10 Å, where Ge had 4 S at 2.23 Å (of which 2 S are now 2.88 to 3.46 Å away), and lies 1.3 Å off the site.", "At a charge of −1 the defect can capture a hole from the valence-band top, which frees 2.16 eV. The atoms then move, by 4.5 amu^½ Å in mass-weighted distance, and give 0.85 eV to phonons, so the emission peaks at 1.32 eV. Of that relaxation, 0.11 eV is the correction for the cell's size, mostly for the ions' polarisation beyond it. The motion and its forces are only those within the cell. By the forces that set off that motion, the phonons' mean energy is 21 meV, and so the Huang–Rhys factor is 41. That makes the band 0.31 eV wide at half its height in the cold, and 0.51 eV at 300 K. The two states' parabolas cross 0.51 eV up, which is the classical barrier to capture without light. Any error in HSE06's gap passes into these energies. Stiff modes rule the phonons' mean energy, so the Huang–Rhys factor is a lower bound. In our tests in GaN, this method's emission peaks were 0.15 to 0.9 eV too low.", "With the Fermi level less than 0.18 eV below the conduction-band bottom its energy is below zero, so it would form until it had pushed the Fermi level back.", "Only the nearest neighbours are listed, so longer bonds may be left out. HSE06 often makes so wide a gap too narrow, by a few tenths of an eV or, in the widest, by over 2 eV, so levels may lie further from one edge or both than is given, and one just inside the true gap may be missed. The edges' error also passes into the formation energies of charged states, and of those with a shallow or localised carrier.", "The remaining notes are on the crystal's structure and ground state.", "Its volume ends 6% larger than in the measured structure from which it began, which is beyond the usual error.", "The crystal lies 7 meV per atom above another structure of this formula, a measured one (COD 2106673) in space group P2_1/c, whose strongest bonds, judged by their lengths, form layers."]}, "run_times": {"this_property": ["Our DFT code, r²SCAN single point (6 atoms, 75 k-points): 5 s on 4 vCPUs (AMD EPYC).", "Our DFT code, HSE06 single point with band energies (6 atoms, 75 k-points, bands at 7 k-points): 40 s on 16 vCPUs (AMD EPYC).", "Our DFT code, r²SCAN single point with band energies (6 atoms, 5×5×5 k-mesh, bands at 4 k-points): 6 s on 4 vCPUs (AMD EPYC).", "Our DFT code, r²SCAN DFPT Γ-point phonons, permittivity and Born charges with their ground state (6 atoms, 75 k-points, further k-points of its own for the field's response): 14 s on 16 vCPUs (AMD EPYC).", "pydefect, finite-size charge corrections, 15 runs: 1 to 3 s each on 4 vCPUs (AMD EPYC), summing to 27 s.", "Its runs, timed or not, include those on the perfect crystal, and any on an element, but not those behind its hull of competing phases."]}}